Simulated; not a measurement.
{"step": "Hf(N(CH3)2)2(NH3)(Cp)* → Hf(N(CH3)2)2(Cp)* + NH3*", "abbreviations": {"Cp": "cyclopentadienyl, C5H5"}, "face": "HfN(100)", "about": "Part of a network of reactions for the thermal atomic layer deposition of HfN on itself. The slab was cut from the crystal at rev-vdW-DF2's lattice (a = 4.529 Å), and is 6.9 Å thick, with its lowest 50% of atoms held and Hf and N outermost. In rev-vdW-DF2 it had the lowest surface energy of 6 endings with the film's own formula, of 6 low-index faces that aren't polar, each in its smallest cell. In rev-vdW-DF2's tests of this slab with Cl, CO and an adatom, a finer k-mesh than the energies' moved an energy of adsorption by up to 0.02 eV (1.1%), a wider cell (where the site was the same) by 0.01 eV (0.6%), and more held layers by 0.07 eV (3.0%), where the percentages are of those energies' mean size. Its low work function can bring the program's warning of density in the vacuum, but 7.5 Å more vacuum moved the energies of NH₃, NH₂ and Br by at most 0.001 eV (0.1% of their binding). Vibrations are taken on a rigid slab, so by the reduced mass the stretch of a bond to one of its N, other than H's, can be a quarter or more too low.", "method": "Plane-wave PAW DFT in our DFT code. rev-vdW-DF2 made the structures and vibrations, from starts that learned potentials proposed, and r²SCAN+rVV10, optB88-vdW and RPBE are single points on those structures. optB88-vdW is close kin to rev-vdW-DF2, so their agreement shows little, and RPBE has no dispersion, so it binds large fragments too weakly. A star marks what is adsorbed. Each fragment is alone in its cell on a clean face, where a film that grows is crowded and rough. Energies are electronic, with no zero-point energy unless they say so. The slab is Hf60N60, with its lowest 60 atoms held, in a cell of 1.54 nm² by 27.5 Å, with a dipole correction. Its k-mesh is 2×2 shifted for structures and 3×3 shifted for energies, which are extrapolated from a Gaussian smearing of 0.2 eV. Each energy had a search for lower electronic states. rev-vdW-DF2's also tested for a magnet, and the other methods have spin only where it found one. Wavenumbers are with the slab held still, so by the reduced mass the stretch of a bond to one of its atoms is too low, by up to about half where that atom is much the lighter. Reactants and products are each at their lowest found, and apart, from runs that aren't among those timed here. Atoms count as bonded within 1.22 times the sum of their covalent radii plus 0.1 Å, and hollows of different stacking aren't told apart.", "search": "The learned potential PET-MAD began 36 scans and 80 guesses with the bonds half made, and refined the lowest, which it also tried at 24 other places. Another learned potential climbed from 32 copies of the lowest tops. DFT tried 2 of the lowest paths, and a lower one may exist. Moves between sites and conformers are taken to be faster than the step. One calculator jumped between all these structures, which is the likely cause of any warning on its trajectory's energy.", "known_errors": ["Against 15 barriers of small molecules on Ru, Rh, Ir and NiAl, derived from measurements (three are those of functionals that match molecular beams, one of them RPBE), the mean absolute error was 0.41 eV (46% of the mean size) in rev-vdW-DF2, 0.50 (55%) in r²SCAN+rVV10, 0.35 (39%) in optB88-vdW and 0.16 (18%) in RPBE. On average rev-vdW-DF2 put the 7 from the gas 0.56 eV (77%) too low, the 5 splittings on the surface 0.29 eV (31%) too low and the 3 recombinations 0.28 eV (22%) too high. In rev-vdW-DF2, 29 differences between them of over 0.2 eV (0.87 on average) were 58% off, and 86% had the right sign. So rev-vdW-DF2 missed our pass mark (0.2 eV and 25%, with differences under 50% off and 85% right in sign). RPBE met it. Trends between faces are barely tested. No measured case had a halogen, a precursor or a large ligand, or was on Mo or a silicide.", "In all 26 whole reactions that were checked against tabulated enthalpies (of metal halides, carbonyls and RuO₄), all four methods put the way from the gaseous precursor to the film too far uphill, by a mean 1.6 to 1.9 eV a molecule (47% to 57% of the mean size). Their spread doesn't show this error, and how it's shared among the steps is unknown.", "A random 162 steps were searched again on PET-MAD alone, about three times as hard and from another seed. In rev-vdW-DF2 its top was over 0.1 eV lower (about 14% of a typical barrier) in 24, and that much higher in 11. Only 10 of the lower ones were converged saddles that lead to the products, and those were at most 0.5 eV lower.", "As a test of the program alone, VASP made r²SCAN+rVV10 single points on the same structures for 1099 steps of smaller fragments without spin. Its barriers differed from our DFT code's by a mean 0.004 eV (0.6% of their mean size), and by at most 0.03."], "outcome": "The top is a saddle that was converged on DFT's forces, with a negative curvature along its mode. DFT relaxations from its two sides gave the structures before and after it. Those could stop at 0.05 eV/Å, so either may be a shelf and no true minimum.", "top_above_the_reactants_eV": {"r²SCAN+rVV10": 0.32, "RPBE": -0.03}, "reaction_energy_eV": {"r²SCAN+rVV10": -0.76, "optB88-vdW": -0.9, "RPBE": -1.2, "signs": "agree"}, "rates": {"about": "By transition-state theory, at kT/h over the highest in free energy of the top and the two sides, with no tunnelling, diffusion or count of equivalent paths. Where two fragments meet, a constant is per site, and is to be multiplied by both coverages. The adsorbate's atoms vibrate harmonically on a rigid slab, with imaginary modes and those under 50 cm⁻¹ raised to that, which understates the entropy of what is loosely bound.", "°C": [200, 300, 400], "forward": {"rev-vdW-DF2_zero_point_change_to_the_top_eV": -0.05, "rev-vdW-DF2_prefactor_over_the_top_at_300_°C_per_s": "8.6e+13", "log10_rate_constant_per_s": {"rev-vdW-DF2": [11.7, 12.2, 12.5], "r²SCAN+rVV10": [10.9, 11.6, 12.0], "optB88-vdW": [11.8, 12.2, 12.6], "RPBE": [13.0, 13.1, 13.1], "range": [2.1, 1.5, 1.1], "range_without_RPBE": [0.9, 0.6, 0.6]}}, "backward": {"rev-vdW-DF2_zero_point_change_to_the_top_eV": -0.12, "rev-vdW-DF2_prefactor_over_the_top_at_300_°C_per_s": "8.8e+11", "log10_rate_constant_per_s": {"rev-vdW-DF2": [1.2, 3.1, 4.5], "r²SCAN+rVV10": [1.5, 3.4, 4.7], "optB88-vdW": [0.9, 2.9, 4.3], "RPBE": [-1.0, 1.1, 2.6], "range": [2.5, 2.3, 2.1], "range_without_RPBE": [0.6, 0.5, 0.4]}}}, "in_rev-vdW-DF2": {"apart": {"Hf(N(CH3)2)2(NH3)(Cp)*": "Hf to 4 Hf and 1 N; N to 1 Hf (×2); C to 1 Hf (×2)", "Hf(N(CH3)2)2(Cp)*": "Hf to 4 Hf and 1 N; N to 1 Hf (×2)", "NH3*": "N to 1 Hf"}, "along_the_path": {"before": {"eV_against_the_top_on_the_structures_mesh": -0.24, "parting_Hf1–N30_Å": 2.46, "bonded": "Hf to 4 Hf and 1 N; N to 1 Hf (×2); C to 1 Hf (×2)"}, "top": {"eV_against_the_top_on_the_structures_mesh": 0.0, "parting_Hf1–N30_Å": 3.5, "bonded": "Hf to 4 Hf and 1 N; N to 1 Hf (×2); C to 1 Hf (×2)"}, "after": {"eV_against_the_top_on_the_structures_mesh": -0.17, "parting_Hf1–N30_Å": 5.04, "bonded": "Hf to 4 Hf and 1 N; N to 1 Hf (×2)"}}, "at_the_top": {"bonds_to_the_slab_Å": {"Hf1–N(s)": [2.25], "Hf1–Hf(s)": [3.14, 3.15, 3.34, 3.34], "N6–Hf(s)": [2.3], "N15–Hf(s)": [2.3], "C22–Hf(s)": [2.68], "C24–Hf(s)": [2.68]}, "own_bonds_Å": {"Hf1–N6": 2.3, "C2–N6": 1.47, "N6–C7": 1.46, "Hf1–N15": 2.3, "C11–N15": 1.47, "N15–C16": 1.46, "Hf1–C20": 2.48, "Hf1–C22": 2.32, "C20–C22": 1.46, "Hf1–C24": 2.32, "C22–C24": 1.51, "Hf1–C26": 2.49, "C24–C26": 1.46, "Hf1–C28": 2.62, "C20–C28": 1.41, "C26–C28": 1.41}, "bader_charge_e": -0.74, "bader_charges_e": {"Hf1": 1.88, "C2": 0.3, "N6": -1.21, "C7": 0.32, "C11": 0.3, "N15": -1.21, "C16": 0.33, "C20": -0.17, "C22": -0.4, "C24": -0.4, "C26": -0.17, "C28": -0.09, "N30": -1.0}, "work_function_eV": {"clean": 2.87, "with_it": 2.21}, "d_band_centre_of_the_bonded_atoms_when_clean_eV": 1.44, "largest_move_of_a_slab_atom_Å": 0.14, "wavenumbers_cm-1": "79i 60 67 76 86 104 116 118 128 137 151 172 186 191 201 206 220 236 242 250 257 258 265 269 299 322 330 363 365 414 426 483 494 550 557 662 694 736 748 814 838 871 883 900 904 961 1016 1020 1024 1044 1048 1057 1060 1074 1087 1090 1105 1107 1163 1177 1191 1195 1310 1359 1364 1387 1391 1397 1405 1408 1409 1420 1427 1430 1439 1440 1457 1615 1615 2719 2719 2823 2827 2848 2851 2863 2865 2909 2913 3004 3014 3014 3023 3123 3135 3146 3341 3463 3466", "structure_Å": "Hf1 0.00 0.00 2.27; C2 -2.40 2.18 2.86; H3 -2.39 2.16 3.96; H4 -3.41 2.53 2.54; H5 -1.67 2.92 2.51; N6 -2.13 0.85 2.28; C7 -3.20 -0.02 2.79; H8 -3.09 -1.05 2.42; H9 -4.20 0.36 2.48; H10 -3.21 -0.03 3.90; C11 1.09 3.05 2.86; H12 1.81 3.84 2.54; H13 0.09 3.36 2.52; H14 1.09 3.04 3.96; N15 1.48 1.75 2.29; C16 2.83 1.49 2.79; H17 3.22 0.53 2.42; H18 2.85 1.49 3.90; H19 3.54 2.30 2.47; C20 1.50 -1.28 3.78; H21 2.47 -0.91 4.12; C22 1.26 -1.93 2.50; H23 2.02 -2.62 2.07; C24 -0.20 -2.30 2.50; H25 -0.54 -3.26 2.06; C26 -0.73 -1.85 3.78; H27 -1.75 -1.98 4.12; C28 0.31 -1.29 4.54; H29 0.21 -0.87 5.54; N30 -0.40 1.61 5.35; H31 -0.65 2.60 5.45; H32 -1.12 1.09 5.86; H33 0.47 1.48 5.86; Hf(s) -1.93 1.00 0.00; Hf(s) 1.23 1.79 0.00; Hf(s) -1.12 -2.16 -0.01; Hf(s) 2.01 -1.38 -0.01; N(s) 0.04 -0.17 0.03"}}, "notes": ["Whatever has over nine atoms other than H is in a wider cell than the rest. Each energy is taken against its own cell's clean slab."], "run_times": ["a search for a fragment's poses with the learned potential PET-MAD (153 atoms): 1,738 s on 16 vCPUs (AMD EPYC).", "a search for a step's saddles with the learned potential PET-MAD (153 atoms): 12,515 s on 16 vCPUs (Intel Xeon).", "rev-vdW-DF2 search for a saddle and its ends in our DFT code, with the learned potential PET-MAD choosing the steps, 2 runs (153 atoms): 2,471 to 11,618 s each on 16 vCPUs (AMD EPYC, Intel Xeon).", "rev-vdW-DF2 relaxation of a slab in our DFT code (120 atoms): 125 s on 16 vCPUs (AMD EPYC).", "a run of our DFT code that needed more memory, 2 runs (120 to 153 atoms): 314 to 345 s each on 16 vCPUs (AMD EPYC).", "rev-vdW-DF2 single point on a slab in our DFT code, with a search for lower electronic states, 2 runs (120 to 153 atoms): 1,102 to 2,611 s each on 32 vCPUs (Intel Xeon).", "r²SCAN+rVV10 single point on a slab in our DFT code, with a search for lower electronic states, 2 runs (120 to 153 atoms): 544 to 994 s each on 16 vCPUs (AMD EPYC, Intel Xeon).", "optB88-vdW single point on a slab in our DFT code, with a search for lower electronic states, 2 runs (120 to 153 atoms): 323 to 428 s each on 16 vCPUs (AMD EPYC, Intel Xeon).", "RPBE single point on a slab in our DFT code, with a search for lower electronic states, 2 runs (120 to 153 atoms): 226 to 229 s each on 16 vCPUs (Intel Xeon).", "rev-vdW-DF2 single point on a slab in our DFT code, with a search for lower electronic states (120 atoms): 122 s on 16 vCPUs (AMD EPYC).", "searches for saddles and their ends with a learned potential, and not DFT (153 atoms): 36 s on one shared H100.", "rev-vdW-DF2 force constants of an adsorbate by finite differences in our DFT code, 6 runs (153 atoms): 1,180 to 5,771 s each on 16 vCPUs (AMD EPYC, Intel Xeon)."]}